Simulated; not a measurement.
{"formula": "PrFeGe3", "space_group": "I4mm", "property": "Raman spectrum", "method": {"name": "harmonic modes at Γ, from force constants by displacements in r²SCAN", "program": "Our DFT code, with our own scripts for the modes and their symmetries", "known_error": "In our tests on 8 metals, half of 23 measured Raman lines were met within 2.1%, but three were 13 to 15% off."}, "notes": ["Only a few kinds of bond are examined in naming a mode's motion, so it may also stretch others.", "The lines' areas aren't calculated.", "Scattering by magnons is left out.", "The k-points can move a metal's low modes far: in our tests a denser mesh raised one by half in one metal, and made a large imaginary one real in another.", "Our tests of these vibrations against measurement had no crystal with a partly filled 4f shell in the core.", "The remaining notes are on the crystal's structure and ground state.", "Pr is calculated as trivalent, with its 4f electrons held in the core, so their moment and levels are left out. Its PAW file is pslibrary's, regenerated with an added f projector that was set by agreement with VASP.", "r²SCAN puts the magnetic metals Cr, Fe and Co too low in energy beside many of their compounds, so one that has been made can seem unstable, most of all where that element is among its competing phases.", "r²SCAN can give a metal moments that are too large, or that the real one lacks, and can choose the wrong order."], "caution": "Some of these results are doubtful; see the notes after them.", "values": {"lines_allowed_by_symmetry": 8, "strongest_line_cm-1": null, "strongest_line_percent_of_area": null, "strongest_line_efficiency_1e-9_per_cm_per_sr": null, "total_efficiency_1e-9_per_cm_per_sr": null, "lines": [{"frequency_cm-1": 93, "symmetry": "E", "kinetic_energy_and_motion": "Ge 66%, Pr 33%"}, {"frequency_cm-1": 121, "symmetry": "A1", "kinetic_energy_and_motion": "Pr 57%, Ge 30%"}, {"frequency_cm-1": 133, "symmetry": "E", "kinetic_energy_and_motion": "Ge 59%, Fe 28%"}, {"frequency_cm-1": 136, "symmetry": "B1", "kinetic_energy_and_motion": "Ge 100%"}, {"frequency_cm-1": 155, "symmetry": "E", "kinetic_energy_and_motion": "Ge 79%, Pr 21%"}, {"frequency_cm-1": 183, "symmetry": "A1", "kinetic_energy_and_motion": "Ge 90%"}, {"frequency_cm-1": 296, "symmetry": "E", "kinetic_energy_and_motion": "Fe 56%, Ge 44%; stretches Fe–Ge"}, {"frequency_cm-1": 297, "symmetry": "A1", "kinetic_energy_and_motion": "Fe 73%, Ge 27%; stretches Fe–Ge"}], "optical_modes_by_where_symmetry_allows_them": {"Raman": "B1", "Raman and infrared": "3A1 + 4E"}}, "structure": {"cell": {"a": 4.368, "c": 9.894}, "sites": [["Pr", "2a", 0, 0, 0], ["Fe", "2a", 0, 0, 0.3301], ["Ge", "2a", 0, 0, 0.5616], ["Ge", "4b", 0, 0.5, 0.2413]], "relaxed_in": "r²SCAN", "starting_structure": "a calculated one from the Materials Project"}, "ground_state": {"method": "r²SCAN", "program": "our DFT code", "energy_above_hull_meV_per_atom": 56, "magnetic_order_without_4f_moments": "ferromagnetic"}, "notes_on_the_results": {"notes": ["In r²SCAN the crystal has no gap, so any laser would be in resonance.", "A separate calculation of its harmonic spectrum, by frozen waves, found no imaginary mode at its own wavevectors.", "The remaining notes are on the crystal's structure and ground state.", "Learned potentials relaxed some other structures of this formula and put them higher, and DFT didn't calculate them, so one may still be lower."]}, "run_times": {"this_property": ["Our DFT code, r²SCAN finite-difference Γ-point phonons with their ground state (5 atoms, 972 k-points, spin-polarised): 2.2 min on 16 vCPUs (AMD EPYC)."]}}